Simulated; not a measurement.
{"formula": "RuAlSi", "space_group": "P-1", "property": "orbital make-up of the electronic states", "method": {"name": "r²SCAN, with Löwdin's projections of the states", "program": "our DFT code", "known_error": "In our tests on 61 crystals, our DFT code and VASP agreed within 0.05 eV on a centre and 1 point on a share nine times in ten, but another choice of orbitals often changes a share by 10 to 60% of itself, and typically moves a centre by 0.1 eV, or by 0.3 for an early metal's d and 0.7 for a metal's p."}, "notes": ["Our DFT code projects the states on free atoms' orbitals, made orthogonal by Löwdin's method, and our own script averages over energy, so counts and shares are approximate.", "A shell's centre is the mean energy of the middle 80% of its filled states, over all its element's atoms, and its marks are the means around their 10% and 90% points. Its count includes its share of the bonds, so a formally empty shell has one too.", "Energies are from the Fermi level, and states are counted down to −12 eV, or −17 for Al 3p and Si 3p. A shell may have gaps between its marks, so its centre is a mean and needn't be a level. Weight in a distant band can pull a mark far out, and the centre too.", "Densities of states are of both spins, and are converged to about 5%, except beside narrow peaks and in dips. Those at the Fermi level are averaged over about 0.1 eV, so beside a steep edge they take in its tail.", "The rest of the states lies in shells that aren't named, such as most elements' outer s, or in no orbital, as between the atoms. Most metals' empty p shells aren't projected on, so their neighbours' counts and shares take in part of that weight."], "values": {"filled_shells": {"Ru 4d": {"electrons_per_atom": 7.6, "centre_eV": -3.43, "lower_mark_eV": -6.5, "upper_mark_eV": -1.4}, "Al 3p": {"electrons_per_atom": 2.1, "centre_eV": -5.29, "lower_mark_eV": -10.9, "upper_mark_eV": -1.7}, "Si 3p": {"electrons_per_atom": 2.7, "centre_eV": -5.26, "lower_mark_eV": -9.2, "upper_mark_eV": -1.9}}, "states_at_the_fermi_level_per_eV_per_atom": 0.097, "mean_states_per_eV_per_atom_in_ranges_from_the_fermi_level": {"−1.5 to 0 eV": 0.25, "−0.3 to 0 eV": 0.073, "0 to 0.3 eV": 0.15, "0 to 1.5 eV": 0.35}, "shares_at_the_fermi_level_percent": {"Ru 4d": 63, "Si 3p": 17, "Al 3p": 12, "the rest": 7}, "states_at_the_fermi_level_per_eV_per_atom_of_its_element": {"Ru 4d": 0.18, "Al 3p": 0.036, "Si 3p": 0.05}}, "structure": {"cell": {"a": 4.481, "b": 4.5, "c": 4.554, "alpha": 94.29, "beta": 94.62, "gamma": 119.48}, "sites": [["Ru", "2i", 0.2228, 0.2159, 0.2737], ["Al", "2i", 0.1148, 0.4443, 0.7608], ["Si", "2i", 0.4322, 0.1142, 0.7583]], "relaxed_in": "r²SCAN", "starting_structure": "a calculated one from the Alexandria database"}, "ground_state": {"method": "r²SCAN", "program": "our DFT code", "energy_above_hull_meV_per_atom": 101, "magnetic_order": "none"}, "notes_on_the_results": {"notes": ["Within 1.5 eV of the Fermi level the density of states, per eV and atom and averaged over about 0.1 eV, is highest (0.56) at +0.60 eV. Within 1.5 eV of the Fermi level it is lowest (0.071) at −0.15 eV."]}, "run_times": {"this_property": ["Our DFT code, r²SCAN single point with density of states (6 atoms, 648 k-points, 4,335-point k-mesh for the density of states): 49 s on 16 vCPUs (Intel Xeon)."]}}